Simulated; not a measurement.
{"formula": "NdErSe3", "space_group": "Cmcm", "property": "band gap", "method": {"name": "HSE06, without phonons or spin–orbit coupling", "program": "our DFT code", "known_error": "In our tests on six semiconductors with 4f electrons in the core, HSE06's gap was narrower than the measured one, mostly an edge of absorption, by 0.35 eV on average and by up to 0.6."}, "notes": ["HSE06's band edges were sought on its k-mesh, at points where the ground state's bands lie at or near their edges, and where its own levels pointed to a narrower gap. So a place that symmetry doesn't fix is usually taken from those bands, and is only rough.", "Real 4f levels can lie within the gap, and absorb light below it.", "Coordinates of k are in the reciprocal axes of the conventional cell.", "The remaining notes are on the crystal's structure and ground state.", "Nd and Er are calculated as trivalent, with their 4f electrons held in the core, so those moments and levels are left out. Their PAW files are pslibrary's, regenerated with an added f projector that was set by agreement with VASP."], "values": {"band_gap_eV": 1.08, "gap_type": "indirect", "valence_top_at": "Γ", "conduction_bottom_at": "zone-boundary point k = (0, 1, 0)", "least_direct_gap_eV": 1.56, "least_direct_gap_at": "near k = (0, 0.67, 0)"}, "structure": {"cell": {"a": 4.015, "b": 13.085, "c": 9.951}, "sites": [["Nd", "4c", 0, 0.2517, 0.25], ["Er", "4a", 0, 0, 0], ["Se", "4c", 0, 0.9125, 0.25], ["Se", "8f", 0, 0.3562, 0.564]], "relaxed_in": "r²SCAN+rVV10", "starting_structure": "a guess, made by putting other elements into another crystal's structure, and relaxing or resizing it with learned potentials"}, "ground_state": {"method": "r²SCAN+rVV10", "program": "our DFT code", "energy_above_hull_meV_per_atom": 0, "band_gap_eV": 0.72, "magnetic_order_without_4f_moments": "none"}, "run_times": {"this_property": ["Our DFT code, HSE06 single point with band energies (10 atoms, 81 k-points, bands at 3 k-points): 3.5 min on 16 vCPUs (Intel Xeon)."]}}